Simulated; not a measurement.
{"step": "Mo(N(CH3)2)4* → Mo(N(CH3)2)3* + N(CH3)2*", "covered_by": "Cl*, 10 in the cell, or 6.1 a nm²", "face": "tetragonal MoSi₂(112)", "about": "Part of a network of reactions for the thermal atomic layer deposition of MoSi2 on itself. The slab was cut from the crystal at rev-vdW-DF2's lattice (a = 3.215, c = 7.867 Å), and is 8.3 Å thick, with its lowest 57% of atoms held and Si outermost. In rev-vdW-DF2 it had the lowest surface energy of 19 endings of 9 low-index faces that aren't polar, each in its smallest cell, at chemical potentials midway between those of the film's equilibria with its two neighbouring solids. In rev-vdW-DF2's tests of this slab with Cl, CO and an adatom, a finer k-mesh than the energies' moved an energy of adsorption by up to 0.02 eV (1.8%), a wider cell (where the site was the same) by 0.03 eV (2.3%), and more held layers by 0.09 eV (7.4%), where the percentages are of those energies' mean size. Its outer atoms shift off their symmetric places, in patterns that lie within 0.02 eV a cell of one another. The film is taken to be this form of the crystal, though it may grow in another, or be amorphous.", "method": "Plane-wave PAW DFT in our DFT code. rev-vdW-DF2 made the structures and vibrations, from starts that learned potentials proposed, and r²SCAN+rVV10, optB88-vdW and RPBE are single points on those structures. optB88-vdW is close kin to rev-vdW-DF2, so their agreement shows little. RPBE has no dispersion, so it binds large fragments too weakly, to the slab and to each other. A star marks what is adsorbed. Energies are electronic, with no zero-point energy unless they say so. PET-MAD ran with D3 dispersion. The slab is Mo32Si80, with its lowest 64 atoms held, in a cell of 1.65 nm² by 27.5 Å, with a dipole correction. Its k-mesh is 2×2 shifted for structures and 2×2 shifted for energies, which are extrapolated from a Gaussian smearing of 0.2 eV. Each energy had a search for lower electronic states. rev-vdW-DF2's also tested for a magnet, and the other methods have spin only where it found one. In a bond or a structure the slab's atoms are marked (s) and the layer's (l), and z is from the slab's highest atom under the layer alone. Atoms count as bonded within 1.22 times the sum of their covalent radii plus 0.1 Å, and hollows of different stacking aren't told apart. Wavenumbers are with the slab held still, so by the reduced mass the stretch of a bond to one of its atoms is too low, by up to about half where that atom is much the lighter. The layer is held still too, so the stretch of a heavy atom's bond to one of its light atoms can be several times too low. The layer's copies are spectators, and whatever the equation names is added to them. Every structure has that same count, which stay whole on the slab but are arranged anew, and its energy is taken against the layer alone, as its own search arranged it, which needn't be the lowest way. What is added can squeeze the spectators into the rest of a small cell, which can cost more than on a wide face at this coverage. Only a metal atom that is added, bare or in a complex, may bond to spectators, and not if one of its ligands is their like. Any other bond to one counts as another species, and so as another step. Whether such a layer would form, or last at a process's temperature, isn't tested here. Each reactant and product is at its lowest found, in a cell of its own with the whole layer. But Mo(N(CH3)2)4* was sought by landing the free molecule, so a lower form may lie behind a barrier. A path may pass through such a form, and the values still count from the given one.", "the_layer_alone_in_rev-vdW-DF2": {"copies_by_their_bonds": {"Cl to 1 Si": 8, "Cl to 1 Mo and 1 Si": 2}, "it_rebuilds_the_face": "It moves atoms of the slab by up to about 1.4 Å."}, "search": "The learned potential PET-MAD began 18 scans and 40 guesses with the bonds half made, tried tops in 160 further arrangements of the spectators, and refined the lowest. DFT tried 2 of its lowest paths, and a lower one may exist. Moves between sites, of the spectators too, are taken to be faster than the step.", "known_errors": ["Against 15 barriers of small molecules on Ru, Rh, Ir and NiAl, derived from measurements (three are those of functionals that match molecular beams, one of them RPBE), the mean absolute error was 0.41 eV (46% of the mean size) in rev-vdW-DF2, 0.50 (55%) in r²SCAN+rVV10, 0.35 (39%) in optB88-vdW and 0.16 (18%) in RPBE. On average rev-vdW-DF2 put the 7 from the gas 0.56 eV (77%) too low, the 5 splittings on the surface 0.29 eV (31%) too low and the 3 recombinations 0.28 eV (22%) too high. In rev-vdW-DF2, 29 differences between them of over 0.2 eV (0.87 on average) were 58% off, and 86% had the right sign. So rev-vdW-DF2 missed our pass mark (0.2 eV and 25%, with differences under 50% off and 85% right in sign). RPBE met it. Trends between faces are barely tested. No measured case had a halogen, a precursor or a large ligand, or was on Mo or a silicide.", "In all 26 whole reactions that were checked against tabulated enthalpies (of metal halides, carbonyls and RuO₄), all four methods put the way from the gaseous precursor to the film too far uphill, by a mean 1.6 to 1.9 eV a molecule (47% to 57% of the mean size). Their spread doesn't show this error, and how it's shared among the steps is unknown.", "That check is of clean faces. Among spectators only two values were checked, water's binding among O on Ru and CO's barrier to burning among O on Rh (with 0.44 of a layer, against the measured 0.5), and the mean absolute error was 0.18 eV (20% of the mean size) in rev-vdW-DF2, 0.33 (37%) in r²SCAN+rVV10, 0.18 (21%) in optB88-vdW and 0.27 (30%) in RPBE. These are too few for a pass.", "A lower arrangement may exist. A fragment that is no step's reactant has seldom had such a start.", "Of 161 random states and tops on covered faces, a search twice as long from another seed found one lower by over 0.1 eV for 29 (18%), by 1.12 eV at most, and only a higher one for 25. It found one for 1 of the 2 that had none.", "In 14 random cases with no spin in the narrower cells, VASP's r²SCAN+rVV10 gave the saddles' heights over their two ends within 0.008 eV of this program's on average (1.0% of their mean size), and 0.04 eV at worst."], "outcome": "The top is a saddle that was converged on DFT's forces, with a negative curvature along its mode. DFT relaxations from its two sides gave the structures before and after it. Those could stop at 0.05 eV/Å, so either may be a shelf and no true minimum.", "top_above_the_reactants_eV": {"covered": {"rev-vdW-DF2": 1.87, "r²SCAN+rVV10": 1.84, "optB88-vdW": 1.96, "RPBE": 5.28, "range": "3.44 eV, 126% of their mean size (0.12 eV without RPBE)"}}, "top_above_the_free_molecule_eV": {"covered": {"rev-vdW-DF2": 0.04, "r²SCAN+rVV10": -0.25, "optB88-vdW": -0.14, "RPBE": 4.79, "range": "5.04 eV, 386% of their mean size (0.29 eV without RPBE)", "signs": "differ"}}, "rates": {"about": "By transition-state theory, at kT/h over the highest in free energy of the top and the two sides, with no tunnelling, diffusion or count of equivalent paths. Where two fragments meet, a constant is per site, and is to be multiplied by both coverages. The adsorbate's atoms vibrate harmonically on a rigid slab, with imaginary modes and those under 50 cm⁻¹ raised to that, which understates the entropy of what is loosely bound. They leave out the layer's own vibrations and the entropy of its arrangements. The products apart have no energy here, so no rise to them is counted.", "°C": [200, 300, 400], "forward": {"rev-vdW-DF2_zero_point_change_to_the_top_eV": 0.17, "rev-vdW-DF2_prefactor_over_the_top_at_300_°C_per_s": "1.0e+08", "log10_rate_constant_per_s": {"rev-vdW-DF2": [-13.5, -9.9, -7.4], "r²SCAN+rVV10": [-13.2, -9.7, -7.2], "optB88-vdW": [-14.4, -10.7, -8.0], "RPBE": [-49.8, -39.9, -32.9], "range": [36.6, 30.2, 25.7], "range_without_RPBE": [1.2, 1.0, 0.8]}}, "from_the_gas": {"about": "Of an ideal gas that is trapped at every collision, and then either leaves or takes this step, on 15 sites a nm². It assumes a free way to where the path begins, which may be a ready hole in the layer, so the real chance may be orders of magnitude lower.", "collisions_per_site_and_s_at_10_Pa": [4900.0, 4400.0, 4100.0], "log10_chance_per_collision_if_the_way_in_is_free": {"rev-vdW-DF2": [-13.9, -13.4, -13.0], "r²SCAN+rVV10": [-10.8, -10.8, -10.8], "optB88-vdW": [-12.0, -11.8, -11.7], "RPBE": [-64.6, -55.2, -48.6], "range": [53.8, 44.4, 37.8], "range_without_RPBE": [3.1, 2.6, 2.2]}}}, "in_rev-vdW-DF2": {"apart": {"Mo(N(CH3)2)4*": "it lies clear of the slab"}, "along_the_path": {"before": {"eV_against_the_top_on_the_structures_mesh": -0.72, "parting_Mo1–N24_Å": 2.24, "bonded": "Mo to 1 Mo and 2 Si; N to 1 Si (×2)"}, "top": {"eV_against_the_top_on_the_structures_mesh": 0.0, "parting_Mo1–N24_Å": 3.29, "bonded": "Mo to 1 Mo and 2 Si; N to 1 Si (×2)"}, "after": {"eV_against_the_top_on_the_structures_mesh": -0.51, "parting_Mo1–N24_Å": 3.56, "bonded": "Mo to 1 Mo and 3 Si; N to 1 Si; N to 1 Mo and 1 Si"}}, "at_the_top": {"bonds_to_the_slab_Å": {"Mo1–Si(s)": [2.74, 2.91], "Mo1–Mo(s)": [2.8], "N15–Si(s)": [1.94], "N24–Si(s)": [1.77]}, "own_bonds_Å": {"Mo1–N6": 1.93, "C2–N6": 1.46, "N6–C7": 1.44, "Mo1–N15": 2.13, "C11–N15": 1.48, "N15–C16": 1.48, "C20–N24": 1.46, "N24–C25": 1.46, "Mo1–N33": 1.97, "C29–N33": 1.47, "N33–C34": 1.45}, "bader_charge_e": -0.37, "bader_charges_e": {"Mo1": 1.39, "C2": 0.31, "N6": -1.02, "C7": 0.32, "C11": 0.28, "N15": -1.29, "C16": 0.3, "C20": 0.31, "N24": -1.41, "C25": 0.32, "C29": 0.32, "N33": -1.02, "C34": 0.33}, "work_function_eV": {"the_layer_alone": 5.62, "with_it": 4.12}, "wavenumbers_cm-1": "112i 69 88 101 103 109 123 133 149 169 178 188 227 237 238 248 252 264 269 273 279 282 288 297 309 315 334 340 347 347 378 391 412 420 493 521 535 554 586 881 925 937 949 993 1010 1012 1028 1042 1050 1057 1059 1093 1101 1104 1108 1123 1138 1143 1153 1195 1215 1224 1231 1361 1367 1373 1385 1388 1394 1396 1398 1404 1405 1408 1411 1419 1421 1429 1430 1434 1438 1441 1445 1451 1454 1458 1468 2888 2890 2904 2905 2908 2926 2931 2940 2952 2954 2956 2958 2980 2985 3006 3010 3014 3016 3040 3068 3069 3071 3082 3126", "to_the_nearest_spectators_Å": ["H21–Cl(l) 2.42", "H23–Cl(l) 2.47", "H28–Cl(l) 2.59"], "structure_Å": "Mo1 0.00 0.00 0.92; C2 0.67 -2.33 2.68; H3 -0.39 -2.22 2.89; H4 1.23 -2.32 3.64; H5 0.86 -3.31 2.21; N6 1.16 -1.25 1.82; C7 2.59 -1.36 1.72; H8 2.99 -0.59 1.05; H9 3.06 -1.24 2.72; H10 2.89 -2.35 1.34; C11 0.10 2.92 1.36; H12 -0.34 2.89 2.37; H13 -0.72 2.83 0.63; H14 0.59 3.90 1.24; N15 1.07 1.82 1.21; C16 1.95 1.88 2.41; H17 2.64 1.03 2.44; H18 1.31 1.87 3.30; H19 2.53 2.81 2.39; C20 -1.79 -3.71 1.29; H21 -0.83 -4.05 0.91; H22 -1.72 -3.59 2.39; H23 -2.54 -4.50 1.13; N24 -2.18 -2.45 0.67; C25 -3.23 -1.75 1.40; H26 -2.87 -1.50 2.41; H27 -4.13 -2.38 1.50; H28 -3.51 -0.83 0.88; C29 -0.62 0.23 3.92; H30 0.40 -0.17 3.99; H31 -1.30 -0.43 4.49; H32 -0.64 1.22 4.41; N33 -1.07 0.33 2.53; C34 -2.34 1.04 2.51; H35 -3.10 0.54 3.13; H36 -2.22 2.06 2.89; H37 -2.71 1.10 1.48; Mo(s) -0.06 0.14 -1.88; Si(s) -1.39 -1.89 -0.81; Si(s) 1.70 1.52 -0.60; Cl(l) 0.84 -5.75 0.50; Cl(l) -4.99 -4.70 1.42; Cl(l) -5.46 0.75 0.23"}}, "notes": ["On the clean face's lowest proposed path DFT found no saddle, as it only falls towards the products, so there is no top to compare.", "Mo(N(CH3)2)4* is bound differently on the clean face (Mo to 1 Mo and 3 Si; N to 1 Si (×2)), so the two faces' values are of unlike states."], "doubts": ["The barrier to getting through the layer from the gas has no estimate here, and may be what limits this step.", "Some of these results are doubtful; see the notes after them."], "notes_on_the_results": {"doubts": ["Mo(N(CH3)2)4*, with the layer, moves an atom of the slab by about 1.35 Å, so it doesn't simply lie on the face as that was cut.", "Mo(N(CH3)2)4* has no bond to the surface, but a Bader charge of +0.77 e in rev-vdW-DF2. The energy of such a transfer of charge depends on the cell's area, and these functionals tend to overstate it.", "In rev-vdW-DF2 1 of 6 starts of Mo(N(CH3)2)4* on the clean face didn't stay as they were. The lowest of those became Mo(N(CH3)2)3* + N(CH3)2*, 0.16 eV below the given state, which may be short-lived.", "The top, with the layer, moves an atom of the slab by about 1.44 Å, so it doesn't simply lie on the face as that was cut."]}, "run_times": ["a search for a fragment's layers with the learned potential PET-MAD (136 atoms): 4,446 s on 16 vCPUs (AMD EPYC).", "anneals by molecular dynamics, and relaxations with a learned potential, and not DFT (122 atoms): 77 s on one shared H100.", "relaxations with a learned potential, and not DFT (122 atoms): 1 s on one shared H100.", "rev-vdW-DF2 relaxation of a slab in our DFT code, 5 runs (122 atoms): 123 to 278 s each on 16 vCPUs (AMD EPYC).", "rev-vdW-DF2 single point on a slab in our DFT code, with a search for lower electronic states, 4 runs (122 to 159 atoms): 42 to 559 s each on 16 vCPUs (AMD EPYC).", "a search for a fragment's poses with the learned potential PET-MAD (149 atoms): 2,435 s on 16 vCPUs (AMD EPYC).", "a search for a step's saddles with the learned potential PET-MAD, 2 runs (149 to 159 atoms): 4,707 to 5,733 s each on 16 vCPUs (AMD EPYC).", "a search for a fragment's poses among spectators with the learned potential PET-MAD (159 atoms): 3,022 s on 16 vCPUs (AMD EPYC).", "rev-vdW-DF2 search for a saddle and its ends in our DFT code, with the learned potential PET-MAD choosing the steps (159 atoms): 2,207 s on 16 vCPUs (AMD EPYC).", "r²SCAN+rVV10 single point on a slab in our DFT code, with a search for lower electronic states, 2 runs (122 to 159 atoms): 146 to 326 s each on 16 vCPUs (AMD EPYC).", "optB88-vdW single point on a slab in our DFT code, with a search for lower electronic states, 2 runs (122 to 159 atoms): 67 to 97 s each on 16 vCPUs (AMD EPYC).", "RPBE single point on a slab in our DFT code, with a search for lower electronic states, 2 runs (122 to 159 atoms): 41 to 61 s each on 16 vCPUs (AMD EPYC).", "rev-vdW-DF2 force constants of an adsorbate by finite differences in our DFT code, 7 runs (159 atoms): 1,018 to 1,579 s each on 16 vCPUs (AMD EPYC, Intel Xeon)."]}